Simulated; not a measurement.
{"formula": "LiTlRuCl6", "space_group": "P312", "property": "magnetic ground state among collinear orders", "method": {"name": "r²SCAN+rVV10", "program": "dft", "known_error": "On insulators without a U in our tests, it told rightly whether a magnet has a net moment or is an antiferromagnet in 124 of 135, missed measured ordered moments by 0.4 μB on average, and gave an order to 9 of 22 that really have none. Its competing phases and elements may have used any of our builds. Put on one zero, their energies agreed within 0.13 meV per atom in nine of ten, but about one magnetic run in fifty ended in another state."}, "notes": ["The moments are spins alone, and a site's is that within a sphere whose radius is about 0.4 of its atom's shortest bond. That holds only a third to three quarters of a 4d or 5d ion's spin.", "The values with spin–orbit coupling rest on a further run, with no atom moved and the spins started along c. All the others leave it out.", "Without a U, the gap in r²SCAN+rVV10 of a compound with moments on an open d shell can be several times too narrow.", "The magnetic orders were compared without spin–orbit coupling, which is strong on Ru, and can change which is lowest."], "caution": "Some of these results are doubtful; see the notes after them.", "values": {"magnetic_order": "antiferromagnetic", "kind_of_order_is_decided_in_this_method": true, "net_moment_μB_per_formula_unit": 0.0, "site_moments_μB": {"Ru": [1.27, -1.27], "Cl": [0.05, -0.05]}, "with_spin_orbit": {"sizes_of_spin_moments_μB": {"Ru": 1.26}}, "without_it_on_the_same_k_points": {"sizes_of_spin_moments_μB": {"Ru": 1.27}}, "list_of_orders": [{"order": "the ground state's order (spins opposed in none of the Ru–Ru pairs at 6.33 Å and all at 6.73 Å)", "energy_meV_per_magnetic_atom": -11.0}, {"order": "spins opposed in 2/3 of the Ru–Ru pairs at 6.33 Å and all at 6.73 Å", "energy_meV_per_magnetic_atom": -4.2}, {"order": "spins opposed in 2/3 of the Ru–Ru pairs at 6.33 Å and none at 6.73 Å", "energy_meV_per_magnetic_atom": -1.2}, {"order": "parallel spins", "energy_meV_per_magnetic_atom": 0}]}, "structure": {"cell": {"a": 6.333, "c": 6.661}, "sites": [["Li", "1a", 0, 0, 0], ["Tl", "1d", "1/3", "2/3", 0.5], ["Ru", "1e", "2/3", "1/3", 0], ["Cl", "6l", 0.3533, 0.0489, 0.7955]], "relaxed_in": "r²SCAN+rVV10", "starting_structure": "a calculated one from the Alexandria database"}, "ground_state": {"method": "r²SCAN+rVV10", "program": "dft", "energy_above_hull_meV_per_atom": 58}, "notes_on_the_results": {"notes": ["By their coarse meshes of k-points, the list's energies can be several meV off.", "Spins are parallel out to 6.33 Å, and opposed in all of the Ru–Ru pairs at 6.66 Å and in all at 9.19 Å. The spins form alternating (001) layers, 6.7 Å apart. With its spins parallel, the net moment is 2.00 μB per formula unit, which counts the spin outside the spheres too.", "This is the lowest state found from five collinear starts. The list's distances and energies, per Ru, are from rougher runs with fewer k-points, on the structure relaxed from parallel spins. With the two compared states relaxed and with the full k-points, this state lies 12.0 meV per Ru below parallel spins. The list leaves out the state without moments, which lies at +533."]}}